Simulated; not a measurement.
{"formula": "MgAg3Zn2", "space_group": "P4/mmm", "property": "Bader charges", "method": {"name": "r²SCAN, with Bader's analysis of the density", "program": "our DFT code", "known_error": "In our tests on over 100 crystals, our DFT code's and VASP's mean charges of an element differed by 0.01 e in the median, and by about 0.3 e at most, in perchlorates, where our DFT code's match a calculation with all the electrons."}, "notes": ["Sites are numbered by element in the order of the structure's list, and are given only where an element's atoms differ by 0.05 e or more.", "A Bader charge is not an oxidation state: in a salt it's usually smaller, and in an alloy it also counts how the atoms share the space.", "Our own script averages the atoms' charges, and gives any maximum of the density on a bond between two like atoms of a non-metal or metalloid to those atoms.", "Electrons between the atoms, as in an electride, count as an atom's unless the density has a maximum there."], "structure": {"cell": {"a": 3.21, "c": 9.497}, "sites": [["Mg", "1a", 0, 0, 0], ["Ag", "1d", 0.5, 0.5, 0.5], ["Ag", "2h", 0.5, 0.5, 0.1829], ["Zn", "2g", 0, 0, 0.3395]], "relaxed_in": "r²SCAN", "starting_structure": "a calculated one from the Alexandria database"}, "values": {"mean_charges_e": {"Mg": 1.57, "Ag": -0.7, "Zn": 0.27}, "charges_of_unlike_sites_e": {"Ag1": -0.3, "Ag2": -0.9}, "mean_basin_volumes_Å3": {"Mg": 6.1, "Ag": 21.6, "Zn": 13.5}}, "ground_state": {"method": "r²SCAN", "program": "our DFT code", "energy_above_hull_meV_per_atom": 13, "magnetic_order": "none"}, "run_times": {"this_property": ["Our DFT code, r²SCAN single point with Bader charges (6 atoms, 968 k-points): 12 s on 4 vCPUs (AMD EPYC)."]}}